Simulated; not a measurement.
{"formula": "Y2Ti2O7", "space_group": "Fd-3m", "property": "a calculation that gave no result", "of": "the paramagnet's gap, local moments and mass enhancement, from its d electrons' repulsion", "method": {"name": "DFT+DMFT, starting from the crystal as relaxed in r²SCAN", "program": "Quantum ESPRESSO 7.5", "settings": {"double_counting": "following", "bands": "pbesol", "kelvin": 600, "anion_u": true}, "in_general": "Dynamical mean-field theory solves open d shells' density–density repulsion by quantum Monte Carlo, without magnetic order, spin–orbit coupling or correlations between atoms. It starts from DFT, with a fixed U lowering anions' p levels. U is from linear response (±0.5 eV), and J 70% of the atom's. Gaps are mostly within 1 eV of measurement (Fe₂O₃'s is nearly doubled), γ within about threefold. Some Mott insulators stay metallic. This calculation starts from PBEsol's bands. In our tests its gaps on r²SCAN's and PBEsol's bands differed by up to about 0.8 eV, either way. On r²SCAN's its γ was lower in 9 of 10 metals, typically by 15%, and so further below measurement in 8. On r²SCAN's bands over a third of the high-spin oxides of Mn, Fe and Co didn't settle, and so got no values. On PBEsol's, the fluoride MnF₂'s gap is 2 to 4 eV too narrow. Quantum ESPRESSO gives the bands and U. TRIQS gives the orbitals and lattice sums, and w2dynamics the Monte Carlo, which TRIQS repeats. Our own scripts run the loop, fit the self-energy, and derive gaps, masses and γ."}, "notes": ["Its times may leave out other runs that it had begun."], "structure": {"origin_choice": 2, "cell": {"a": 10.095}, "sites": [["Y", "16c", 0, 0, 0], ["Ti", "16d", 0.5, 0.5, 0.5], ["O", "8a", 0.125, 0.125, 0.125], ["O", "48f", 0.4204, 0.125, 0.125]], "relaxed_in": "r²SCAN", "starting_structure": "a measured one from the Crystallography Open Database"}, "notes_on_the_results": {"notes": ["In PBEsol without spin, the d shell of Ti has under 0.25 states in the nearest 1.5 eV of the filled bands or of the empty ones. That is this method's cut-off, so it finds no open shell to correlate."]}, "run_times": {"this_calculation": ["Quantum ESPRESSO, PBEsol ground state with its orbital projections (22 atoms): 19 s on 16 vCPUs (AMD EPYC)."]}}